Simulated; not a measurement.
{"material": "amorphous SiO₂/largely crystalline HfO₂ with an oxide layer of 75% Li and 25% Mo", "family": "dipole layers between amorphous silica and largely crystalline hafnia", "design": {"dopant": "Mo", "codopant": "Li", "share": 75}, "added_cations_1e14_per_cm2": {"Li": 5.44, "Mo": 1.81}, "method": "Learned potentials made this structure. NEP89 quenched the two films, and PET-MAD relaxed them, and then, with every mass set to 25 u, melted the middle of the stack at 5000 K, held it at 3200 K for 4.5 ps, cooled it to 1400 K in 9 ps and then to 100 K, and relaxed it. r²SCAN at 500 eV (PAW, Γ point, dipole correction) then relaxed it for up to 12 steps, towards 0.12 eV/Å. Atoms tagged 0 stayed where the potentials put them, and those tagged 2 moved as one body. The undoped stacks' and crystalline oxides' values were calculated beforehand in the DFT code, with the same PAW files. A threshold shift is the vacuum step of a blank, which is the same stack with a layer of HfO₂, less this stack's.", "check_against_measurements": "This method missed its check: for six elements, differences between mean shifts were 0.32 V off, where 0.25 was allowed and predicting no change gives 0.44. That supports a large change's direction, and not its size. The other quantities are unchecked. No measured shift was compared for Li. No measured shift was compared for Mo.", "limits": "There is no silicon channel, gate metal or fixed charge, and the layer was put at the interface by hand. The potentials have no explicit long-range electrostatics. PET-MAD's energies favour large dipoles more than r²SCAN's do, so it probably exaggerates differences between layers. The slab's free faces can set its gap. The melt's height is fixed by an assumed volume for each oxide, which the added thickness mostly repeats.", "note": "This is one small glass. Its step scatters from glass to glass by 0.6 to 1.2 V, depending on the layer, so only the mean of many is a prediction. A state's shares are as the DFT code divides it among the atoms, and another division would give other shares.", "zero_of_the_shifts": "The blank only adds HfO₂ to HfO₂, which should shift nothing, yet its vacuum step lies 0.26 ± 0.05 V from that of the stack with no layer, for an unknown cause. So the zero of these shifts is unsure by about that much, and those from the blank were mostly more negative than the measured ones.", "threshold_shift_of_all_cells_V": {"mean": -0.818, "standard_error": 0.082, "cells": 128, "mean_from_the_stack_with_no_layer": -0.553}, "r2SCAN": {"vacuum_step_hafnia_less_silica_eV": -0.26, "slab_gap_eV": 2.657, "highest_filled_state_shares": {"O": 0.95, "Si": 0.0, "Hf": 0.05, "Li": 0.0, "Mo": 0.0}, "lowest_empty_state_shares": {"O": 0.37, "Si": 0.01, "Hf": 0.02, "Li": 0.01, "Mo": 0.58}, "threshold_shift_V": -1.646, "largest_force_left_eV_per_angstrom": 0.055, "dopants": {"Li": {"effective_coordination_number": 2.82, "oxygen_bond_angstrom": 1.95, "share_of_its_oxygens_on_Si": 0.6, "share_of_its_oxygens_on_Hf": 0.27}, "Mo": {"effective_coordination_number": 3.97, "oxygen_bond_angstrom": 1.777, "share_of_its_oxygens_on_Si": 0.12, "share_of_its_oxygens_on_Hf": 0.62}}, "Si_O_Si_bridges": 45, "oxygens_on_one_Si": 6, "O_O_bonds": 0}, "structure_from_the_learned_potentials": {"cell_angstrom": [10.5, 10.5, 28.0], "elements": "O O O O O Si O Si O O O O Si O Si O Si O Si O O O O Si O Si Si Si O Si O O O Si O Si Si O Si Si O O Si O O Si O Si O O O O O O O Si Si O O O O Si O O O O O O Si O O Si O Hf O O O O Hf Hf O O Hf O O Hf O O Hf O Hf O O O O O Hf O Hf O O O O O O O Hf O O O Hf Hf Hf O O Hf O Hf Hf O O O Hf Hf Hf O O O O O O Hf Hf Hf O O Hf O O O O O O Hf O O Li Li O Li Mo O Li O O O Li Mo O O Li", "tags": "00010111010101100110000000010110111000000010110111001100010111111011110112222121121122112121222212112222122121122112121222111122211211121111121211111111111111111", "positions_angstrom": [[1.98, 3.914, 7.819], [7.871, 2.614, 7.937], [5.545, 5.747, 6.441], [5.897, 8.065, 10.528], [4.013, 0.08, 5.861], [2.046, 1.521, 11.944], [3.13, 4.526, 10.347], [0.942, 4.234, 12.981], [9.98, 6.447, 5.059], [7.467, 4.34, 12.961], [4.756, 4.007, 8.209], [6.341, 1.058, 11.767], [0.583, 4.335, 8.549], [6.995, 10.091, 9.542], [2.57, 8.208, 11.005], [0.914, 9.46, 8.798], [7.845, 2.907, 6.322], [1.614, 3.048, 12.087], [2.14, 10.406, 9.366], [8.814, 4.104, 5.801], [8.344, 1.584, 5.486], [6.611, 7.559, 8.118], [1.002, 4.284, 5.405], [5.262, 9.753, 6.477], [1.362, 9.98, 6.285], [8.335, 0.04, 6.009], [10.143, 5.045, 5.9], [7.601, 0.356, 10.889], [5.351, 8.254, 5.854], [5.178, 6.819, 11.328], [8.561, 9.867, 11.657], [2.798, 0.661, 8.113], [9.898, 4.348, 12.516], [5.98, 4.706, 13.511], [3.664, 1.39, 12.123], [9.176, 7.733, 5.698], [5.084, 4.227, 6.639], [10.095, 8.07, 6.994], [2.203, 3.553, 6.231], [0.196, 9.522, 7.35], [6.27, 3.27, 6.071], [4.989, 9.603, 8.064], [5.127, 2.148, 11.919], [9.394, 0.018, 7.264], [8.532, 1.548, 10.268], [4.607, 4.264, 9.782], [2.123, 1.965, 5.926], [1.942, 5.556, 10.706], [5.642, 5.075, 15.056], [5.393, 5.655, 10.162], [6.756, 10.362, 6.348], [8.835, 9.25, 5.08], [2.199, 6.974, 9.995], [1.346, 8.638, 11.89], [10.26, 2.956, 8.721], [2.582, 0.539, 6.513], [6.294, 7.138, 6.571], [3.183, 9.418, 10.102], [7.734, 7.048, 5.89], [5.154, 3.32, 13.084], [8.318, 4.115, 10.266], [8.526, 4.85, 11.807], [8.324, 6.387, 11.447], [1.646, 5.612, 12.32], [1.592, 0.945, 10.483], [10.331, 5.324, 7.502], [5.175, 2.947, 10.498], [0.62, 5.001, 9.987], [8.732, 2.811, 9.319], [5.636, 6.093, 12.682], [3.7, 4.014, 5.823], [6.074, 8.859, 9.084], [8.857, 9.984, 18.935], [1.899, 7.263, 21.413], [5.397, 0.58, 22.941], [0.149, 0.893, 21.114], [5.396, 3.387, 22.879], [3.603, 7.346, 17.338], [8.9, 2.013, 21.408], [7.239, 3.507, 18.649], [7.323, 8.992, 13.872], [1.897, 0.58, 22.936], [3.696, 3.686, 18.72], [5.478, 4.73, 18.394], [5.4, 8.64, 22.887], [5.4, 7.264, 21.417], [3.576, 10.252, 17.346], [1.907, 7.486, 19.273], [3.65, 9.928, 22.512], [1.945, 4.781, 19.1], [0.151, 9.93, 22.51], [8.951, 4.761, 19.251], [3.648, 0.894, 21.121], [8.899, 5.827, 22.938], [5.394, 5.826, 22.94], [7.153, 8.672, 20.936], [1.9, 0.896, 17.68], [0.149, 6.146, 21.119], [8.995, 0.889, 17.5], [5.379, 7.577, 19.33], [1.897, 5.826, 22.934], [3.648, 6.147, 21.118], [1.895, 3.387, 22.873], [7.148, 6.148, 21.125], [1.864, 9.964, 19.119], [3.642, 3.416, 20.923], [0.146, 4.676, 22.503], [5.625, 9.987, 18.673], [0.148, 8.667, 20.932], [7.144, 1.82, 17.344], [1.859, 6.201, 17.684], [3.645, 4.677, 22.505], [5.398, 2.012, 21.412], [7.685, 9.557, 16.759], [5.469, 7.931, 15.633], [7.15, 9.93, 22.517], [3.364, 4.922, 16.93], [1.898, 2.012, 21.405], [7.137, 8.593, 18.787], [1.902, 8.638, 22.882], [8.898, 3.388, 22.877], [0.144, 3.418, 20.92], [3.711, 8.792, 18.789], [8.94, 6.03, 17.72], [0.135, 8.844, 18.786], [8.907, 7.473, 19.282], [7.147, 3.421, 20.926], [7.149, 0.897, 21.127], [8.9, 8.639, 22.89], [7.845, 4.479, 17.024], [5.33, 2.29, 19.193], [7.147, 4.677, 22.51], [5.25, 6.06, 16.805], [5.213, 1.035, 17.467], [8.935, 2.213, 19.187], [8.904, 0.581, 22.938], [0.17, 3.584, 18.844], [1.908, 2.254, 19.247], [7.102, 6.994, 17.437], [0.238, 10.188, 17.172], [0.144, 2.234, 17.301], [3.658, 8.67, 20.931], [1.023, 0.7, 12.965], [8.9, 7.266, 21.418], [0.506, 8.966, 14.616], [9.451, 0.876, 15.228], [7.499, 6.135, 9.741], [10.473, 3.62, 15.839], [5.607, 0.331, 15.458], [8.043, 8.15, 12.167], [0.504, 0.187, 14.71], [0.136, 7.38, 17.354], [2.845, 3.649, 15.566], [3.578, 2.308, 17.218], [0.192, 4.909, 17.23], [3.795, 7.494, 11.82], [10.426, 9.86, 11.567], [6.532, 9.297, 15.36], [1.886, 0.917, 15.517], [1.225, 4.064, 14.526], [1.095, 7.585, 13.336]]}, "structure_after_r2SCAN": {"cell_angstrom": [10.5, 10.5, 28.0], "elements": "O O O O O Si O Si O O O O Si O Si O Si O Si O O O O Si O Si Si Si O Si O O O Si O Si Si O Si Si O O Si O O Si O Si O O O O O O O Si Si O O O O Si O O O O O O Si O O Si O Hf O O O O Hf Hf O O Hf O O Hf O O Hf O Hf O O O O O Hf O Hf O O O O O O O Hf O O O Hf Hf Hf O O Hf O Hf Hf O O O Hf Hf Hf O O O O O O Hf Hf Hf O O Hf O O O O O O Hf O O Li Li O Li Mo O Li O O O Li Mo O O Li", "tags": "00010111010101100110000000010110111000000010110111001100010111111011110112222121121122112121222212112222122121122112121222111122211211121111121211111111111111111", "positions_angstrom": [[1.98, 3.914, 7.819], [7.871, 2.614, 7.937], [5.545, 5.747, 6.441], [5.939, 8.021, 10.513], [4.013, 0.08, 5.861], [2.143, 1.402, 11.925], [3.207, 4.314, 10.354], [1.08, 4.126, 12.919], [9.98, 6.447, 5.059], [7.591, 4.225, 12.805], [4.756, 4.007, 8.209], [6.431, 0.954, 11.762], [0.583, 4.335, 8.549], [7.028, 10.058, 9.516], [2.684, 8.09, 10.915], [0.914, 9.46, 8.798], [7.845, 2.907, 6.322], [1.608, 2.902, 12.0], [2.182, 10.34, 9.345], [8.814, 4.104, 5.801], [8.344, 1.584, 5.486], [6.611, 7.559, 8.118], [1.002, 4.284, 5.405], [5.262, 9.753, 6.477], [1.362, 9.98, 6.285], [8.335, 0.04, 6.009], [10.143, 5.045, 5.9], [7.681, 0.301, 10.85], [5.351, 8.254, 5.854], [5.257, 6.773, 11.346], [8.708, 9.831, 11.54], [2.798, 0.661, 8.113], [10.035, 4.37, 12.499], [6.15, 4.589, 13.431], [3.767, 1.34, 12.052], [9.176, 7.733, 5.698], [5.084, 4.227, 6.639], [10.095, 8.07, 6.994], [2.203, 3.553, 6.231], [0.196, 9.522, 7.35], [6.27, 3.27, 6.071], [4.989, 9.603, 8.064], [5.242, 2.065, 11.873], [9.394, 0.018, 7.264], [8.547, 1.539, 10.243], [4.702, 4.186, 9.792], [2.123, 1.965, 5.926], [2.094, 5.432, 10.652], [5.998, 4.879, 14.996], [5.434, 5.602, 10.174], [6.756, 10.362, 6.348], [8.835, 9.25, 5.08], [2.504, 6.804, 9.912], [1.364, 8.431, 11.687], [10.26, 2.956, 8.721], [2.582, 0.539, 6.513], [6.294, 7.138, 6.571], [3.247, 9.328, 10.019], [7.734, 7.048, 5.89], [5.267, 3.23, 13.04], [8.403, 4.121, 10.208], [8.668, 4.821, 11.739], [8.453, 6.348, 11.373], [1.828, 5.49, 12.268], [1.653, 0.846, 10.477], [10.331, 5.324, 7.502], [5.349, 2.877, 10.456], [0.702, 5.014, 9.974], [8.746, 2.793, 9.3], [5.718, 5.994, 12.672], [3.7, 4.014, 5.823], [6.078, 8.844, 9.084], [9.347, 9.573, 18.681], [2.373, 6.825, 21.141], [5.871, 0.142, 22.669], [0.623, 0.455, 20.842], [5.87, 2.949, 22.607], [3.967, 7.01, 17.082], [9.374, 1.575, 21.136], [7.717, 3.113, 18.393], [7.673, 8.583, 13.651], [2.371, 0.142, 22.664], [4.157, 3.284, 18.482], [5.97, 4.324, 18.191], [5.874, 8.202, 22.615], [5.874, 6.826, 21.146], [4.055, 9.876, 17.109], [2.352, 7.085, 19.03], [4.124, 9.49, 22.24], [2.402, 4.372, 18.898], [0.625, 9.492, 22.238], [9.402, 4.361, 19.02], [4.122, 0.456, 20.849], [9.373, 5.389, 22.666], [5.868, 5.388, 22.669], [7.627, 8.234, 20.664], [2.378, 0.518, 17.395], [0.623, 5.708, 20.847], [9.43, 0.508, 17.27], [5.826, 7.114, 18.972], [2.371, 5.388, 22.662], [4.122, 5.709, 20.846], [2.369, 2.949, 22.602], [7.622, 5.71, 20.854], [2.298, 9.565, 18.813], [4.116, 2.978, 20.652], [0.62, 4.238, 22.231], [6.1, 9.572, 18.422], [0.622, 8.229, 20.661], [7.605, 1.422, 17.117], [2.299, 5.784, 17.471], [4.119, 4.239, 22.233], [5.872, 1.574, 21.14], [8.165, 9.165, 16.526], [5.882, 7.666, 15.564], [7.624, 9.492, 22.245], [3.824, 4.55, 16.768], [2.372, 1.574, 21.133], [7.622, 8.19, 18.519], [2.376, 8.2, 22.61], [9.372, 2.95, 22.605], [0.618, 2.98, 20.648], [4.159, 8.419, 18.531], [9.425, 5.613, 17.472], [0.595, 8.43, 18.517], [9.389, 7.064, 19.02], [7.621, 2.983, 20.654], [7.623, 0.46, 20.855], [9.374, 8.201, 22.618], [8.414, 4.01, 16.757], [5.787, 1.877, 18.942], [7.621, 4.239, 22.238], [5.659, 5.808, 16.759], [5.674, 0.654, 17.235], [9.41, 1.803, 18.94], [9.378, 0.143, 22.666], [0.639, 3.172, 18.603], [2.388, 1.844, 18.98], [7.616, 6.583, 17.186], [0.688, 9.795, 16.824], [0.604, 1.83, 17.054], [4.132, 8.232, 20.659], [1.238, 0.484, 12.942], [9.374, 6.828, 21.146], [0.744, 8.599, 14.362], [9.758, 0.538, 15.064], [7.573, 6.102, 9.723], [10.696, 3.259, 15.673], [6.076, 0.021, 15.227], [8.364, 8.08, 11.99], [0.83, -0.21, 14.682], [0.598, 6.989, 17.082], [3.209, 3.356, 15.353], [4.042, 1.926, 16.956], [0.668, 4.502, 17.031], [3.886, 7.48, 11.85], [10.569, 9.821, 11.532], [6.967, 8.97, 15.159], [2.359, 0.49, 15.276], [1.457, 3.898, 14.432], [1.267, 7.289, 13.114]]}, "run_times": ["melt and quench of 2 cells with the learned potential PET-MAD, 64 runs (161 atoms): 2,026 to 5,312 s each on 4 vCPUs (AMD EPYC, Intel Xeon).", "r²SCAN relaxation, 128 runs (161 atoms): 101 to 1,311 s each on 16 vCPUs (AMD EPYC, Intel Xeon).", "HSE06 single point, 4 runs (161 atoms): 416 to 1,036 s each on 16 vCPUs (AMD EPYC, Intel Xeon)."]}